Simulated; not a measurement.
{"formula": "Y2MgSnO6", "space_group": "R3", "property": "orbital make-up of the electronic states", "method": {"name": "r²SCAN, with Löwdin's projections of the states", "program": "our DFT code", "known_error": "In our tests on 61 crystals, our DFT code and VASP agreed within 0.05 eV on a centre and 1 point on a share nine times in ten, but another choice of orbitals often changes a share by 10 to 60% of itself, and typically moves a centre by 0.1 eV, or by 0.3 for an early metal's d and 0.7 for a metal's p."}, "notes": ["Our DFT code projects the states on free atoms' orbitals, made orthogonal by Löwdin's method, and our own script averages over energy, so counts and shares are approximate.", "A shell's centre is the mean energy of the middle 80% of its filled states, over all its element's atoms, and its marks are the means around their 10% and 90% points. Its count includes its share of the bonds, so a formally empty shell has one too.", "What a shell has below the lowest energy that is counted, as in the 2s bands of N, O and F, is left out, so its count can be short.", "Energies are from the valence-band top, and states are counted down to −12 eV, or −17 for Sn 5s. A shell may have gaps between its marks, so its centre is a mean and needn't be a level. Weight in a distant band can pull a mark far out, and the centre too.", "The shares of the highest filled and the lowest empty state are means over any states that are degenerate with them. Those within 0.3 eV can differ, since a flatter band nearby can outweigh that state.", "The d shell of Y is wide enough to take in part of the neighbours' states, so its weight in the filled states can be too high.", "These states are calculated without spin–orbit coupling, which would split Sn 5p.", "The remaining notes are on the crystal's structure and ground state.", "The gap in r²SCAN is typically 20 to 30% too narrow, by our tests."], "caution": "Some of these results are doubtful; see the notes after them.", "values": {"filled_shells": {"Y 4d": {"electrons_per_atom": 1.2, "centre_eV": -2.13, "lower_mark_eV": -4.1, "upper_mark_eV": -0.7}, "Sn 5s": {"electrons_per_atom": 0.6, "centre_eV": -5.82, "lower_mark_eV": -9.3, "upper_mark_eV": -4.5}, "Sn 5p": {"electrons_per_atom": 0.9, "centre_eV": -3.25, "lower_mark_eV": -4.0, "upper_mark_eV": -1.8}, "O 2p": {"electrons_per_atom": 5.1, "centre_eV": -1.51, "lower_mark_eV": -3.7, "upper_mark_eV": -0.3}}, "shares_within_0.3_eV_of_the_valence_band_top_percent": {"O 2p": 96, "Y 4d": 2, "the rest": 2}, "shares_within_0.3_eV_of_the_conduction_band_bottom_percent": {"Sn 5s": 22, "O 2p": 16, "Y 4d": 6, "Sn 5p": 1, "the rest": 55}, "shares_of_the_highest_filled_state_percent": {"O 2p": 96, "Y 4d": 2, "the rest": 2}, "shares_of_the_lowest_empty_state_percent": {"Sn 5s": 20, "O 2p": 13, "Y 4d": 5, "Sn 5p": 1, "the rest": 61}}, "structure": {"cell": {"a": 5.532, "c": 14.169}, "sites": [["Y", "3a", 0, 0, 0], ["Y", "3a", 0, 0, 0.5001], ["Mg", "3a", 0, 0, 0.2222], ["Sn", "3a", 0, 0, 0.7188], ["O", "9b", 0.0628, 0.3497, 0.7886], ["O", "9b", 0.0645, 0.7068, 0.2894]], "relaxed_in": "r²SCAN", "starting_structure": "a calculated one from the Alexandria database"}, "ground_state": {"method": "r²SCAN", "program": "our DFT code", "energy_above_hull_meV_per_atom": 67, "magnetic_order": "none"}, "notes_on_the_results": {"notes": ["The rest of the states lies in shells that aren't named, such as most elements' outer s, or in no orbital, as between the atoms. At the conduction-band bottom it is so large that the named shells are a poor description. Most metals' empty p shells aren't projected on, so their neighbours' counts and shares take in part of that weight."]}, "run_times": {"this_property": ["Our DFT code, r²SCAN single point with density of states (10 atoms, 6×6×6 k-mesh, 12×12×12 k-mesh for the density of states): 21 s on 16 vCPUs (AMD EPYC)."]}}